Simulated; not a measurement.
{"formula": "HfSn", "space_group": "P2_13", "property": "relaxed structure and formation energy", "method": {"name": "r²SCAN", "program": "dft", "known_error": "On alloys and other crystals with few anions or none in our tests, it missed measured formation enthalpies by 0.05 eV per atom and volumes by 1.5% on average. Its competing phases and elements may have used one too. Put on one zero, their energies agreed within 0.13 meV per atom in nine of ten, but about one magnetic run in fifty ended in another state."}, "notes": ["A learned potential took the relaxation's first steps, and DFT finished it. No distortion of lower symmetry was looked for, except any that an order of spins or orbitals brings, so the crystal may be unstable against one.", "The values with spin–orbit coupling rest on a further run, with no atom moved. All the others leave it out.", "The hull is built from a list of measured and predicted phases of these elements, in the same method. Most of those were relaxed by a learned potential and then loosely by DFT, which in a few left the potential's cell as it was.", "In our tests the cohesive energies of 22 transition metals missed by 0.4 eV per atom on average, and a compound carries its elements' errors in proportion.", "The states at the Fermi level are averaged over about 0.1 eV.", "The formation energy is relative to hcp Hf and grey Sn.", "r²SCAN puts grey tin, the reference for Sn, about 0.1 eV per atom too far below white tin, the metal (against the real difference in Mehl et al., arXiv:2010.07168). So a metal's formation energy can be about 0.1 eV too high for each Sn atom, as our fit to measured intermetallics also finds, with a wide scatter. That changes its energy above the hull only where elemental Sn is a competing phase."], "caution": "Some of these results are doubtful; see the notes after them.", "structure": {"cell": {"a": 5.643}, "sites": [["Hf", "4a", 0.107, 0.107, 0.107], ["Sn", "4a", 0.4066, 0.4066, 0.4066]], "relaxed_in": "r²SCAN", "before_relaxation": {"source": "a measured one from the Crystallography Open Database", "space_group": "P2_13", "cell": {"a": 5.594}, "sites": [["Hf", "4a", 0.095, 0.095, 0.095], ["Sn", "4a", 0.405, 0.405, 0.405]]}}, "values": {"formation_energy_eV_per_atom": -0.295, "energy_above_hull_meV_per_atom": 98, "cohesive_energy_eV_per_atom": 5.11, "band_gap_eV": 0.0, "states_at_fermi_level_per_eV_per_atom": 0.86, "unenhanced_sommerfeld_coefficient_mJ_per_K2_per_mol_of_atoms": 2.03, "density_g_per_cm3": 10.99, "volume_Å3_per_atom": 22.46, "magnetic_order": "none", "formation_energy_with_spin_orbit_eV_per_atom": -0.3, "band_gap_with_spin_orbit_eV": 0.0, "states_at_fermi_level_with_spin_orbit_per_eV_per_atom": 0.85, "dimensions_of_bonding": 3, "is_polar": false, "nearest_neighbours_Å": {"Hf–Sn": 2.93}, "neighbours": {"Hf": "7 Sn (1 at 2.93, 3 at 2.97 and 3 at 3.11 Å) and 6 Hf at 3.47 Å", "Sn": "7 Hf (1 at 2.93, 3 at 2.97 and 3 at 3.11 Å) and 6 Sn at 3.49 Å"}, "lowest_mixture_of_other_formulas": [{"formula": "Hf5Sn4", "space_group": "P6_3/mcm", "share_of_atoms": 0.75, "formation_energy_eV_per_atom": -0.436, "structure_is_from": "the Materials Project"}, {"formula": "HfSn2", "space_group": "P6_222", "share_of_atoms": 0.25, "formation_energy_eV_per_atom": -0.264, "structure_is_from": "the Materials Project"}], "energy_above_that_mixture_meV_per_atom": 98}, "measured": ["Measured at an unlisted temperature: a = 5.594 Å (Schob and Parthé, Acta Crystallographica 17, 452, 1964; COD 2310242). The relaxed volume is 2.6% larger. In the measured cell, the relaxed fractional coordinates put every atom within 0.12 Å of its measured place.", "Measured: volume 21.88 Å³/atom (diffraction)."], "notes_on_the_results": {"notes": ["In a separate calculation of its elastic constants at 0 K, a strain lowered the structure's energy, so it came out mechanically unstable. These values are for it undistorted.", "Learned potentials relaxed some other structures of this formula and put them higher, and DFT didn't calculate them. The nearest is in space group Pnma, and is estimated to lie about 60 meV per atom higher.", "The relaxed crystal is itself among the listed phases, one from the Materials Project, and the Materials Project or the COD lists a sample in its space group.", "No lower state came from starting with parallel or opposed spins."]}, "run_times": {"relaxation_and_ground_state": ["r²SCAN single point, 7 runs (8 atoms): from 6 s (256 k-points, light settings) to 15 s (250 k-points, spin-polarised, light settings) on 4 vCPUs (AMD EPYC), summing to 70 s.", "r²SCAN single point, 5 runs (spin-polarised, light settings): from 12 s (16 atoms, 5×5×5 k-mesh) to 20 s (16 atoms, 128 k-points) on 16 vCPUs (AMD EPYC), summing to 86 s.", "r²SCAN relaxation (8 atoms, 250 k-points, 4 steps): 14 s on 4 vCPUs (AMD EPYC).", "r²SCAN single point with band energies (8 atoms, 250 k-points, bands at 98 k-points): 17 s on 4 vCPUs (AMD EPYC).", "r²SCAN single point with density of states (8 atoms, 5×5×5 k-mesh, 10×10×10 k-mesh for the density of states): 11 s on 4 vCPUs (AMD EPYC).", "r²SCAN+SOC single point with density of states (8 atoms, 5×5×5 k-mesh, 10×10×10 k-mesh for the density of states): 26 s on 16 vCPUs (AMD EPYC).", "Together these used 37 vCPU-minutes."]}}